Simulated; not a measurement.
{"material": "amorphous Cu₆₇Zr₃₃", "family": "amorphous metals", "design": {"base": "Cu", "second": "Zr", "second_percent": 33, "third": null, "third_percent": 0, "fourth": null, "fourth_percent": 0}, "nominal_atomic_percent": {"Cu": 67.0, "Zr": 33.0}, "method": "One cell of this glass, which learned potentials quenched from the melt and DFT then relaxed. One cell's values scatter about the glass's. So fast a quench leaves more disorder than a real glass has, and the composition may really crystallise or unmix. VASP then calculated the cells in r²SCAN at one k-point, without spin. A cell counts as relaxed if no force is over 0.15 eV/Å. For the moduli, our DFT code relaxed the atoms of this cell further, to a tolerance of 0.01 eV/Å, in r²SCAN at one k-point, at VASP's volume and with spin treated as in VASP. No atom moved by more than 0.06 Å. Our DFT code then relaxed the atoms again under each of six strains, at ±1%. A cell gives no moduli if an atom then moves by over 0.15 Å. One k-point is coarse for a metal, so a finer mesh could move the moduli either way. The moduli are Voigt's averages, an upper bound. Neighbours are counted within the mean of their solid-angle shells, and their means are over the atoms. The mean bond length averages each kind of bond's median. The formation energy is from the elements' crystals and molecules, whose runs had their own cutoff and k-meshes, with no correction.", "check_against_measurements": {"summary": "Against measurements on amorphous metals, this method's mean error, and its root-mean-square error in a change, were: density 3% high and 9% (31 cases); Young's modulus 9% low and 17% (58 cases, and 2 with no value). Over amorphous materials of all sorts, they were 1% high and 2% for 50 bond lengths, and 1% high and 13% for 53 coordination numbers. No formation energy or thermal conductivity was compared. Magnetisations were compared almost only for alloys rich in Fe, Co and Ni. The spins start parallel, so a dilute alloy can keep a moment here and really be no ferromagnet, as Co₄₅Y₅₅ did, with 0.12 T. Moduli for which DFT relaxed the atoms under strain, as here, weren't compared with measurements. In those that were, a learned potential proposed how the atoms shift, which relaxes them less fully, and so gives stiffer values. So this record's method is probably further below measured moduli, on average, than that comparison shows.", "properties": {"density": {"bar": "missed, with an error in a change of 9%, against a bar of 5.5% and 80% for predicting no change", "least_change_taken_as_resolved": "10%"}, "Young's modulus": {"bar": "unchecked", "least_change_taken_as_resolved": "22%"}}}, "atoms_in_the_cell": {"Cu": 68, "Zr": 33}, "density_g_per_cm3": 7.89, "youngs_modulus_gpa": 67.528, "mean_coordination": 11.98, "mean_bond_length_angstrom": 2.759, "formation_energy_ev_per_atom": -0.077, "bulk_modulus_gpa": 132.116, "shear_modulus_gpa": 23.865, "failures": [], "structure_from_the_learned_potential": {"cubic_cell_side_angstrom": 11.549, "positions_angstrom": {"Cu": [[7.942, 5.5, 10.363], [9.485, 5.614, 2.616], [2.762, 9.361, 4.391], [4.82, 5.422, 7.319], [7.39, 2.099, 5.671], [0.477, 0.606, 1.769], [0.595, 10.298, 3.505], [2.88, 9.261, 11.033], [6.421, 3.539, 10.914], [4.677, 1.499, 5.476], [0.272, 8.375, 7.825], [0.433, 6.213, 9.103], [1.575, 6.46, 11.412], [6.324, 0.762, 7.314], [3.367, 9.707, 2.044], [2.89, 4.526, 8.64], [7.782, 3.912, 1.478], [2.37, 2.188, 1.506], [1.301, 2.914, 3.744], [7.849, 8.015, 10.567], [5.474, 7.583, 10.015], [9.842, 7.47, 9.258], [2.742, 7.253, 2.978], [0.588, 8.405, 10.26], [3.773, 3.105, 3.557], [0.885, 1.397, 10.947], [5.571, 5.191, 9.461], [7.097, 5.63, 3.331], [5.984, 1.463, 9.514], [4.606, 5.512, 3.261], [2.126, 2.097, 8.595], [3.738, 7.375, 0.743], [0.401, 2.021, 5.991], [10.41, 8.043, 2.7], [0.238, 10.597, 11.368], [2.452, 11.423, 0.511], [10.105, 8.776, 0.1], [9.46, 8.872, 6.969], [0.643, 3.877, 7.68], [7.012, 10.875, 2.19], [6.3, 6.685, 5.565], [2.065, 5.258, 4.267], [1.475, 6.052, 6.845], [10.439, 6.627, 6.87], [9.995, 0.652, 11.319], [8.335, 4.915, 6.097], [4.115, 0.576, 8.278], [10.037, 9.787, 4.65], [4.542, 0.617, 1.42], [8.594, 0.532, 4.0], [5.126, 7.94, 7.512], [7.021, 9.067, 6.274], [6.581, 11.35, 5.11], [8.186, 10.325, 11.397], [4.892, 10.857, 3.53], [4.694, 2.93, 7.924], [9.068, 1.664, 1.875], [8.376, 0.781, 9.335], [0.378, 6.075, 2.551], [2.44, 8.863, 6.987], [7.759, 9.588, 4.015], [5.0, 3.442, 1.384], [4.127, 9.579, 8.915], [3.718, 5.175, 10.935], [2.472, 0.696, 6.555], [10.961, 1.126, 3.937], [4.45, 11.345, 10.548], [9.627, 2.731, 6.515]], "Zr": [[8.842, 11.486, 6.626], [3.625, 6.911, 5.534], [4.477, 10.295, 6.239], [7.36, 3.285, 8.221], [7.486, 6.851, 8.01], [8.83, 3.33, 3.899], [5.417, 8.178, 3.304], [8.021, 8.049, 1.678], [5.537, 9.483, 0.424], [2.581, 4.8, 1.704], [7.037, 1.12, 0.251], [6.012, 5.946, 0.763], [5.756, 4.148, 5.241], [0.33, 10.762, 6.311], [10.12, 10.175, 9.267], [0.599, 7.824, 4.876], [6.743, 10.128, 8.929], [1.047, 8.622, 1.395], [11.166, 4.694, 5.074], [6.215, 1.818, 3.173], [8.829, 7.222, 4.784], [0.881, 3.954, 10.469], [9.817, 10.674, 2.111], [2.738, 3.422, 6.109], [9.301, 3.156, 10.918], [2.56, 0.543, 3.739], [1.829, 10.885, 9.13], [9.894, 4.7, 8.499], [3.742, 2.413, 10.718], [11.22, 3.308, 1.778], [10.363, 6.104, 0.065], [2.954, 7.196, 9.143], [11.0, 1.523, 8.574]]}}, "structure_relaxed_by_dft": {"cubic_cell_side_angstrom": 11.555, "positions_angstrom": {"Cu": [[7.987, 5.578, 10.382], [9.439, 5.591, 2.614], [2.792, 9.305, 4.487], [4.747, 5.262, 7.385], [7.385, 2.198, 5.684], [0.7, 0.377, 1.811], [0.635, 10.204, 3.561], [3.017, 9.11, 11.015], [6.233, 3.68, 10.81], [4.615, 1.453, 5.425], [0.323, 8.281, 7.798], [0.412, 6.182, 9.136], [1.678, 6.487, 11.337], [6.356, 0.762, 7.296], [3.284, 9.679, 2.177], [2.844, 4.407, 8.64], [7.741, 3.906, 1.446], [2.341, 2.157, 1.457], [1.199, 2.908, 3.723], [7.843, 8.071, 10.585], [5.408, 7.913, 10.214], [9.89, 7.487, 9.302], [2.697, 7.241, 3.015], [0.617, 8.42, 10.212], [3.686, 3.099, 3.515], [0.863, 1.363, 11.015], [5.656, 5.666, 9.49], [7.071, 5.579, 3.345], [5.946, 1.492, 9.462], [4.543, 5.495, 3.147], [2.094, 1.982, 8.577], [3.811, 7.328, 0.869], [0.302, 1.902, 5.946], [10.41, 8.027, 2.641], [0.151, 10.606, 11.328], [2.532, 11.316, 0.436], [10.094, 8.757, 0.055], [9.558, 8.886, 6.899], [0.566, 3.76, 7.694], [7.197, 11.091, 2.17], [6.282, 6.633, 5.614], [2.03, 5.222, 4.274], [1.395, 5.948, 6.886], [10.383, 6.629, 6.859], [9.929, 0.687, 11.226], [8.256, 4.881, 6.035], [4.116, 0.477, 8.242], [9.994, 9.777, 4.567], [4.496, 0.785, 1.408], [8.638, 0.523, 3.992], [5.202, 7.855, 7.547], [7.074, 9.126, 6.318], [6.591, 11.487, 5.069], [8.174, 10.38, 11.438], [4.993, 10.894, 3.43], [4.61, 2.774, 7.779], [8.952, 1.597, 1.822], [8.372, 0.938, 9.172], [0.296, 6.026, 2.645], [2.475, 8.915, 7.014], [7.629, 9.619, 3.987], [4.893, 3.466, 1.336], [4.153, 9.566, 8.835], [3.79, 5.092, 10.915], [2.435, 0.594, 6.567], [11.002, 1.048, 3.855], [4.505, 11.336, 10.511], [9.608, 2.74, 6.586]], "Zr": [[8.864, 11.484, 6.575], [3.577, 6.844, 5.605], [4.571, 10.276, 6.203], [7.163, 3.47, 8.211], [7.619, 6.928, 7.952], [8.886, 3.268, 3.865], [5.372, 8.117, 3.393], [7.957, 8.133, 1.718], [5.499, 9.69, 0.663], [2.44, 4.799, 1.678], [6.962, 1.256, 0.18], [6.055, 5.956, 0.77], [5.606, 4.137, 5.195], [0.284, 10.641, 6.422], [10.059, 10.198, 9.216], [0.589, 7.792, 4.876], [6.763, 10.191, 8.978], [1.044, 8.628, 1.316], [11.114, 4.693, 5.088], [6.24, 1.948, 3.158], [8.79, 7.25, 4.747], [0.829, 3.926, 10.455], [9.939, 10.684, 2.057], [2.626, 3.332, 6.09], [9.244, 3.184, 10.851], [2.584, 0.531, 3.795], [1.846, 10.802, 9.219], [9.846, 4.704, 8.518], [3.671, 2.375, 10.657], [11.208, 3.048, 1.649], [10.43, 6.091, 0.111], [3.017, 7.096, 9.099], [11.028, 1.444, 8.588]]}}, "run_times": ["tight r²SCAN relaxation in our DFT code, 6 runs (99 to 101 atoms): 35 to 135 s each on 16 vCPUs (AMD EPYC, Intel Xeon).", "r²SCAN relaxations in our DFT code at a strain of each sign, 27 runs (99 to 101 atoms): 61 to 181 s each on 16 vCPUs (AMD EPYC, Intel Xeon)."]}